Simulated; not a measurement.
{"formula": "ScCoAs2", "space_group": "P4/nmm", "property": "Bader charges", "method": {"name": "r²SCAN, with Bader's analysis of the density", "program": "our DFT code", "known_error": "In our tests on over 100 crystals, our DFT code's and VASP's mean charges of an element differed by 0.01 e in the median, and by about 0.3 e at most, in perchlorates, where our DFT code's match a calculation with all the electrons."}, "notes": ["Sites are numbered by element in the order of the structure's list, and are given only where an element's atoms differ by 0.05 e or more.", "A Bader charge is not an oxidation state: in a salt it's usually smaller, and in an alloy it also counts how the atoms share the space.", "Our own script averages the atoms' charges, and gives any maximum of the density on a bond between two like atoms of a non-metal or metalloid to those atoms.", "Electrons between the atoms, as in an electride, count as an atom's unless the density has a maximum there.", "The remaining notes are on the crystal's structure and ground state.", "r²SCAN puts the magnetic metals Cr, Fe and Co too low in energy beside many of their compounds, so one that has been made can seem unstable, most of all where that element is among its competing phases.", "r²SCAN can give a metal moments that are too large, or that the real one lacks, and can choose the wrong order."], "caution": "The crystal's structure or ground state is in some doubt; see the notes after the results.", "values": {"mean_charges_e": {"Sc": 1.61, "Co": -0.08, "As": -0.77}, "charges_of_unlike_sites_e": {"As1": -0.67, "As2": -0.87}, "mean_basin_volumes_Å3": {"Sc": 10.9, "Co": 12.0, "As": 21.1}}, "structure": {"origin_choice": 2, "cell": {"a": 3.829, "c": 8.891}, "sites": [["Sc", "2c", 0.25, 0.25, 0.2609], ["Co", "2a", 0.75, 0.25, 0], ["As", "2b", 0.75, 0.25, 0.5], ["As", "2c", 0.25, 0.25, 0.8536]], "relaxed_in": "r²SCAN", "starting_structure": "a calculated one from the Alexandria database"}, "ground_state": {"method": "r²SCAN", "program": "our DFT code", "energy_above_hull_meV_per_atom": 134, "magnetic_order": "ferromagnetic", "kind_of_order_is_decided_in_this_method": false}, "notes_on_the_results": {"notes": ["The remaining notes are on the crystal's structure and ground state.", "The magnetic order is undecided, since the lowest states are too close to rank with confidence."]}, "run_times": {"this_property": ["Our DFT code, r²SCAN single point with Bader charges (8 atoms, 800 k-points, spin-polarised): 2.1 min on 4 vCPUs (Intel Xeon)."]}}